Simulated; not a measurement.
{"formula": "YCuSnSe3", "space_group": "Cmcm", "property": "lattice thermal conductivity", "of": {"temperature_K": 300}, "method": {"name": "harmonic phonons by finite displacements in r²SCAN", "program": "Our DFT code for the forces and phonopy 4.13 for the interpolation, with our own scripts for the force constants and sums", "known_error": "In our tests of r²SCAN, 11 of 136 crystals with a measured structure had an imaginary mode, and in 7 crystals whose lowest mode was at 20i to 73i cm⁻¹, VASP's lay within 9 cm⁻¹ of it."}, "notes": ["The values leave out spin–orbit coupling.", "The remaining notes are on the crystal's structure and ground state.", "r²SCAN puts Cu's and Ag's filled d levels too high, so such a compound's gap is typically 0.6 to 1.1 eV too narrow, and can close."], "caution": "Some of these results are doubtful; see the notes after them.", "structure": {"cell": {"a": 4.017, "b": 13.418, "c": 10.585}, "sites": [["Y", "4a", 0, 0, 0], ["Cu", "4c", 0, 0.4715, 0.25], ["Sn", "4c", 0, 0.7622, 0.25], ["Se", "4c", 0, 0.0823, 0.25], ["Se", "8f", 0, 0.3582, 0.0697]], "relaxed_in": "r²SCAN", "starting_structure": "a calculated one from the Open Quantum Materials Database"}, "values": {"conductivity_W_per_m_K": null}, "ground_state": {"method": "r²SCAN", "program": "our DFT code", "energy_above_hull_meV_per_atom": 47, "magnetic_order": "none"}, "notes_on_the_results": {"notes": ["No conductivity was calculated, since the Boltzmann equation needs every phonon to be real.", "There are imaginary modes at 4 of the 6 wavevectors that were calculated. The lowest calculated mode is 60i cm⁻¹ at Γ. It has 74% of its kinetic energy on Sn and 20% on Se, and moves the atoms mostly along a. Sn moves furthest. So the crystal would distort at 0 K, unless zero-point motion prevents it. Heat can make such a structure stable, which harmonic phonons can't show."]}, "run_times": {"this_property": ["Our DFT code, r²SCAN single point (12 atoms, 96 k-points): 16 s on 4 vCPUs (AMD EPYC).", "Our DFT code, r²SCAN single point, 54 runs: from 9 s (12 atoms, 96 k-points) to 38 s (24 atoms, 48 k-points) on 16 vCPUs (AMD EPYC), summing to 21 min.", "Our DFT code, r²SCAN DFPT permittivity and Born charges with their ground state (12 atoms, 81 k-points, 192-point k-mesh for the density and further k-points of its own for the field's response): 67 s on 16 vCPUs (AMD EPYC).", "phonopy, phonon spectrum and thermal properties from given force constants (12 atoms): 6 s on 4 vCPUs (Intel Xeon).", "phonopy, phonon density of states from given force constants (12 atoms): 3 s on 4 vCPUs (Intel Xeon).", "Together these used 5.9 vCPU-hours."]}}